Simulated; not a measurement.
{"formula": "Rb3Pu3SnSe8", "space_group": "R-3m", "property": "band gap", "method": {"name": "HSE06, without phonons or spin–orbit coupling", "program": "dft", "known_error": "We have no test on such magnets, and in our tests on four magnetic dioxides of actinides HSE06 missed the measured gap by 0.3 eV on average."}, "notes": ["HSE06 with spin–orbit coupling isn't set up here for magnets.", "Spin–orbit coupling, which is left out, splits a partly filled f shell, and may change this gap markedly.", "The remaining notes are on the crystal's structure and ground state.", "A partly filled 5f shell has several states in r²SCAN, and a calculation can end in one that is up to 0.1 eV per atom above the lowest, with another gap and another ranking of the magnetic orders.", "r²SCAN puts the filled 5f levels of plutonium too high and the empty ones too low, which can close a gap, and then makes its magnetic order unreliable.", "r²SCAN+rVV10 can give a metal moments that are too large, or that the real one lacks, and can choose the wrong order."], "caution": "The crystal's structure or ground state is in some doubt; see the notes after the results.", "structure": {"cell": {"a": 8.437, "c": 23.968}, "sites": [["Rb", "9d", 0.5, 0, 0.5], ["Pu", "9e", 0.5, 0, 0], ["Sn", "3a", 0, 0, 0], ["Se", "6c", 0, 0, 0.2668], ["Se", "18h", 0.1726, 0.8274, 0.6031]], "relaxed_in": "r²SCAN+rVV10", "starting_structure": "a calculated one from the Alexandria database"}, "values": {"band_gap_eV": 0.05, "gap_type": "direct", "valence_top_at": "Γ", "conduction_bottom_at": "Γ", "least_direct_gap_eV": 0.05, "band_gap_with_spin_orbit_eV": null}, "ground_state": {"method": "r²SCAN+rVV10", "program": "dft", "energy_above_hull_meV_per_atom": 33, "band_gap_eV": 0.0, "band_gap_with_spin_orbit_eV": 0.0, "magnetic_order": "ferromagnetic", "kind_of_order_is_decided_in_this_method": false}, "notes_on_the_results": {"notes": ["Both edges belong to the majority spin.", "The remaining notes are on the crystal's structure and ground state.", "The ground state's moments on plutonium are the spins alone, without the orbital moments that spin–orbit coupling brings. The real moments on plutonium, and their order, may be quite different, or they may vanish.", "The magnetic order is undecided, since the lowest states are too close to rank with confidence.", "Spin–orbit coupling takes the ground state's density of states at the Fermi level from 0.55 to 0.66 per eV per atom."]}, "run_times": {"this_property": ["HSE06 single point with band energies, 5 runs (15 atoms, 50 k-points, spin-polarised): from 8.2 min (bands at 3 k-points) to 12 min (bands at 6 k-points) on 32 vCPUs (Intel Xeon), summing to 52 min.", "PBEsol+U single point, 2 runs (15 atoms, 9 k-points, spin-polarised): 20 to 44 s each on 4 vCPUs (Intel Xeon).", "PBEsol+U search for the lowest filling of the orbitals (15 atoms, 9 k-points, spin-polarised, light settings): 82 s on 4 vCPUs (Intel Xeon).", "Together these used 28 vCPU-hours."]}}